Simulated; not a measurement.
{"formula": "Tl2Mg3Br8", "space_group": "C2/m", "property": "refractive index and optical absorption", "method": {"name": "r²SCAN with spin–orbit coupling, by independent particles, with the shift that would give HSE06's gap without the coupling, and without excitons, local fields or phonons", "program": "dft", "known_error": "In our tests it missed 15 measured gaps of compounds of Tl, Pb or Bi by 0.4 eV on average, mostly too low, and eight refractive indices were 4% too high."}, "notes": ["Each transition is smeared by 0.1 eV, which limits how well an onset is placed.", "In our tests on five halides of Tl or Pb, HSE06's gap with the coupling was 0.4 to 1.0 eV narrower than the measured one.", "The remaining notes are on the crystal's structure and ground state.", "Without spin–orbit coupling, the gap in r²SCAN+rVV10 of a halide of Tl or Pb is typically about 10% too narrow.", "With spin–orbit coupling a gap in r²SCAN+rVV10 is usually too narrow, so it needn't be nearer the real one than the gap without."], "structure": {"cell": {"a": 15.871, "b": 7.833, "c": 6.838, "beta": 106.87}, "sites": [["Tl", "4i", 0.2613, 0, 0.8351], ["Mg", "2a", 0, 0, 0], ["Mg", "4h", 0, 0.2597, 0.5], ["Br", "4i", 0.098, 0, 0.397], ["Br", "4i", 0.3932, 0, 0.5551], ["Br", "8j", 0.0952, 0.2382, 0.8909]], "relaxed_in": "r²SCAN+rVV10", "starting_structure": "a calculated one from the Alexandria database"}, "values": {"refractive_index_at_long_wavelengths": 1.91, "electronic_permittivity": 3.66, "refractive_index_at_589_nm": 1.97, "refractive_index_at_589_nm_by_polarisation": {"along b": 1.94, "along c": 1.94, "perpendicular to the bc plane": 2.03}, "birefringence_at_long_wavelengths": 0.083, "birefringence_at_589_nm": 0.098, "abbe_number": 22, "onset_of_direct_absorption_at_1_per_μm_eV": 4.2, "onset_above_band_gap_eV": 0.01, "onset_of_direct_absorption_at_10_per_μm_eV": 4.48, "direct_absorption_at_589_nm_per_μm": 0, "efficiency_of_an_ideal_solar_cell_0.5_μm_thick_by_direct_absorption_percent": 0.0}, "ground_state": {"method": "r²SCAN+rVV10", "program": "dft", "energy_above_hull_meV_per_atom": 49, "magnetic_order": "none"}, "notes_on_the_results": {"notes": ["Every transition is moved up by 0.38 eV, which without the coupling would make the least direct gap 4.64 eV, as in HSE06. The coupling narrows r²SCAN's least direct gap by 0.45 eV, to 3.81 eV, which the shift makes 4.19 eV. The band gap is taken as 4.19 eV too, since the change in r²SCAN's would leave the one in HSE06 at 4.26 eV, above that direct gap.", "The polarisations' onsets lie close together: their spread, from where one reaches 1 per μm to where all do, is 0.06 eV.", "Up to 11 eV, the mean ε₂, smoothed by 0.1 eV, has peaks of 2.4 at 4.8 eV, 3.7 at 5.8 eV, 4.2 at 6.6 eV and 4.9 at 9.9 eV.", "Without the coupling, by the same functional and shift, absorption would reach 1 per μm at 4.70 eV, which is 0.09 eV above its band gap of 4.61 eV; the spread between polarisations would be 0.20 eV; the index at 589 nm would be 1.95; the Abbe number would be 24.5; a film's efficiency would be 0.0%."]}, "run_times": {"this_property": ["r²SCAN single point (13 atoms, 30 k-points): 13 s on 4 vCPUs (Intel Xeon).", "r²SCAN single point (13 atoms, 120 k-points): 13 s on 16 vCPUs (Intel Xeon).", "r²SCAN single point with band energies, 2 runs (13 atoms, 30 k-points): 9 s (bands at 40 k-points) and 20 s (bands at 80 k-points) on 16 vCPUs (Intel Xeon).", "r²SCAN single point with band energies (13 atoms, 30 k-points, bands at 30 k-points): 24 s on 4 vCPUs (Intel Xeon).", "HSE06 single point with band energies (13 atoms, 16 k-points, bands at 8 k-points): 28 s on 16 vCPUs (Intel Xeon).", "r²SCAN+SOC single point with band energies (13 atoms, 30 k-points, with a search for the band edges over many further k-points): 23 s on 16 vCPUs (Intel Xeon).", "r²SCAN+SOC single point with independent-particle optics (13 atoms, 100 k-points, 800-point k-mesh for the optics, 254 bands): 8.0 min on 16 vCPUs (Intel Xeon).", "r²SCAN single point with independent-particle optics (13 atoms, 100 k-points, 800-point k-mesh for the optics, 127 bands): 61 s on 16 vCPUs (Intel Xeon).", "r²SCAN single point with independent-particle optics (13 atoms, 48 k-points, 127 bands, k·p interpolation between the k-points): 2.4 min on 4 vCPUs (Intel Xeon).", "Together these used 3.0 vCPU-hours."]}}